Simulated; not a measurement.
{"title": "Next cycle's ligand exchange, on α-cristobalite SiO₂(101) with 4.9 single silanols per nm²: first GeCl₄ binds at O–H and loses Cl as HCl; then H₂O replaces the grafted group's Cl with OH, releasing HCl (three times); and in this step Hf(NMe₂)₄ binds at the grafted group's O–H and loses NMe₂ as HNMe₂", "sort": "next cycle's ligand exchange", "process": "Steps of this sort occur in a precursor's half-cycle of atomic layer deposition. These molecules and this surface are one of many combinations that were calculated for comparison, and need not be a working process.", "equation": "Ge–O–H* + Hf(NMe₂)₄ → Ge–O–Hf(NMe₂)₃* + HNMe₂", "notation": "A star marks what is bound to the surface. The atoms before a grafted atom count the surface's hydrogens that its ligands have taken, and it may be bonded to more. NMe₂ is dimethylamido.", "surface": "α-cristobalite SiO₂(101) with 4.9 single silanols per nm², carrying the product of O–H* + GeCl₄ → O–GeCl₃* + HCl, and then of O–GeCl₃* + H₂O → O–GeCl₂(OH)* + HCl, and then of O–GeCl₂(OH)* + H₂O → O–GeCl(OH)₂* + HCl, and then of O–GeCl(OH)₂* + H₂O → O–Ge(OH)₃* + HCl. Its Ge atom is bonded to one O of the face's own", "molecules": ["GeCl₄, germanium tetrachloride", "H₂O, water", "Hf(NMe₂)₄, tetrakis(dimethylamido)hafnium (TDMAH)", "HNMe₂, dimethylamine"], "series": [{"series": "on α-cristobalite SiO₂(101) with 4.9 single silanols per nm²: first GeCl₄ binds at O–H and loses Cl as HCl; then H₂O replaces the grafted group's Cl with OH, releasing HCl (three times); and in this step M(NMe₂)₄ binds at the grafted group's O–H and loses NMe₂ as HNMe₂", "what_changes": "the central atom M", "here": "Hf"}, {"series": "on α-cristobalite SiO₂(101) with 4.9 single silanols per nm²: first GeCl₄ binds at O–H and loses Cl as HCl; then H₂O replaces the grafted group's Cl with OH, releasing HCl (three times); and in this step HfL₄ binds at the grafted group's O–H and loses L as HL", "what_changes": "the ligand L", "here": "NMe₂"}, {"series": "on α-cristobalite SiO₂(101) with 4.9 single silanols per nm², at a grafted M–OH: Hf(NMe₂)₄ binds at O–H and loses NMe₂ as HNMe₂", "what_changes": "the hydroxide or amide that is grafted beneath", "here": "Ge(OH)₃"}], "method": {"slab": "The slab was cut from the bulk crystal, with two sheets of tetrahedra. Its lowest layers are held at the bulk's places, and their cut bonds are capped with H. Its top was annealed with the learned potential PET-MAD-S 1.6, and r²SCAN+rVV10 then chose among several forms. The cell has r²SCAN+rVV10's own lattice constants. For this record DFT relaxed all but the 40 held atoms of the slab's 118 (GeSi₃₂H₁₈O₆₇), in a periodic cell of 12.86 by 12.86 Å at 99° (1.63 nm²) that is 32.5 Å high.", "dft": "Plane-wave PAW DFT in our DFT code, with a cutoff of 540 eV (around which the plane waves fade out), the Γ point alone, Gaussian smearing of 0.01 eV and a dipole correction. Each gas is one molecule in a box, at the same cutoff. Structures were converged on r²SCAN+rVV10's own forces, to 0.03 eV/Å unless a doubt says otherwise, by our optimiser, in which a learned potential only chooses the next point. Each energy is then a single point with a search for lower electronic states, magnetic ones included. The values in HSE06-D3(BJ), rev-vdW-DF2, RPBE and ωB97M-V are such single points on r²SCAN+rVV10's structures, and not those methods' own minima or saddles. RPBE has no dispersion term, so can put a state that dispersion binds, as it does a large adsorbed molecule, far too high.", "search": "Paths were searched with the potential PET-MAD (PET-MAD-S 1.6, learned from r²SCAN without spin), with D3(BJ) added. From 8 choices of reacting atoms it relaxed 224 poses with the bonds half made, tried to climb from 32 of them to saddles, and drove the bonds from 20 other starts, and found 44 paths, repeats included. The choices were of these sorts: at an OH bonded to one Ge, with that group's own hydrogen; at an OH bonded to one Ge, with the proton of a neighbour, an OH bonded to one Ge. A second learned potential made 186 further searches for saddles and relaxed 200 poses of the adsorbed gas. The path that is given began as the second potential's proposal. 10 of the lowest paths were then tried in DFT. The record gives one that runs downhill from the gas if there is one, and otherwise the lowest, preferring those without side reactions. Each saddle has a negative curvature in DFT, and was followed down on both sides. A lower path, or another reaction altogether, may exist. Any barrier between the gas and the path's start wasn't searched for in DFT.", "zero_point_terms": "They are harmonic, from the vibrations of 20 atoms at and around the reacting bonds, with all the others held. Each is for r²SCAN+rVV10's own states, and needn't suit a method whose value is between others. None is given for a value whose free molecule isn't wholly among those atoms.", "warnings": "The optimiser's points go through the program's interface for dynamics, which can warn of a trajectory's energy whenever the search jumps to an unrelated structure. A real change of electronic state at a given structure shows against its single point, and is then listed as a doubt."}, "known_errors": ["This sort of step missed our check against measurements. Against 4 measured apparent activation energies, of silanes with silica's OH and of water with Al–CH₃, with zero-point terms added, r²SCAN+rVV10 was off by 0.27 eV on average (31% of their mean size), and too low in 2. On the same structures the error was 0.26 eV (30%) in HSE06-D3(BJ), 0.28 eV (33%) in rev-vdW-DF2, 0.48 eV (56%) in RPBE. Of 5 differences over 0.3 eV between those cases, r²SCAN+rVV10 had the right sign in 3, and was off by 0.45 eV (55%) on average. One reference was measured in supercritical CO₂, and one is our slope through two measured rates. No barrier of a metal precursor, or on a nitride, was checked. As a rough test of energies, one molecule's ligand exchanges in r²SCAN+rVV10 released this share of a whole cycle's measured heat, which includes the film's condensation: 72% for Al₂O₃.", "In 97 random steps of this kind, searched with one potential, a second search with twice the tries found a path more than 0.1 eV lower, or one with no barrier, in 16, where barriers averaged 0.9 eV. Three slower ones hadn't ended, and neither search can find a mechanism that wasn't among its routes.", "On our structures, mostly of non-metals, VASP's single points repeated 133 of r²SCAN+rVV10's barriers to 0.008 eV on average (1% of their mean size), and 159 reaction energies to 0.012 eV (1%). A finer k-mesh moved such values by under 0.01 eV on average (under 1%), and by 0.17 eV at most.", "Energies are electronic ones, extrapolated to no smearing, with no zero-point, thermal or entropy terms and no spin–orbit coupling. They hold for this slab and coverage, and the slab's size wasn't varied for this case."], "doubts": ["Some of these results are doubtful; see the notes after them."], "reacting_bonds": {"site_and_mechanism": "at an OH bonded to one Ge, with the proton of a neighbour, an OH bonded to one Ge", "bonds_to_form": ["H113–N130", "Hf119–O114"], "bonds_to_break": ["O112–H113"], "pairs_that_the_search_drew_together": ["H116–O112"], "bonds_free_to_break_or_stay": ["Hf119–N130", "O114–H116"]}, "outcome": "One saddle was found on the path.", "values": [{"quantity": "barrier", "definition": "The energy of the saddle less that of the adsorbed complex. The path itself starts 0.06 eV above the latter, and no barrier between those two was calculated.", "eV": {"r²SCAN+rVV10": 0.26, "HSE06-D3(BJ)": 0.31, "rev-vdW-DF2": 0.26, "RPBE": 0.37, "ωB97M-V": 0.3}, "agreement": "The slab's 4 methods with dispersion span 0.05 eV, or 19% of r²SCAN+rVV10's value.", "zero_point_term_to_add_eV": {"r²SCAN+rVV10": -0.11}}, {"quantity": "saddle's energy from the gas", "definition": "The energy of the saddle less that of the reactants apart. It's negative where the saddle lies below the gas's level.", "eV": {"r²SCAN+rVV10": -1.29, "HSE06-D3(BJ)": -1.11, "rev-vdW-DF2": -1.11, "RPBE": 0.59, "ωB97M-V": -1.11}, "agreement": "The slab's 4 methods with dispersion agree on the sign, and span 0.18 eV, or 14% of r²SCAN+rVV10's value. RPBE, without dispersion, has the opposite sign to r²SCAN+rVV10."}, {"quantity": "reverse barrier", "definition": "The energy of the saddle less that of the path's end.", "eV": {"r²SCAN+rVV10": 0.06, "HSE06-D3(BJ)": 0.07, "rev-vdW-DF2": 0.08, "RPBE": 0.13, "ωB97M-V": 0.14}, "agreement": "The slab's 4 methods with dispersion span 0.08 eV.", "zero_point_term_to_add_eV": {"r²SCAN+rVV10": -0.13}}, {"quantity": "largest rise", "definition": "Each method's own largest rise from one state to a later one, between the reactants and the products, among the states that it calculated. In r²SCAN+rVV10 it's from the adsorbed complex to the saddle.", "eV": {"r²SCAN+rVV10": 0.26, "HSE06-D3(BJ)": 0.31, "rev-vdW-DF2": 0.26, "RPBE": 0.59, "ωB97M-V": 0.3}, "agreement": "The slab's 4 methods with dispersion span 0.05 eV, or 19% of r²SCAN+rVV10's value.", "zero_point_term_to_add_eV": {"r²SCAN+rVV10": -0.11}}, {"quantity": "adsorption energy", "definition": "The energy of the adsorbed complex less that of the reactants apart. It's negative where the gas binds, before it reacts. Only places near the reacting sites were searched.", "eV": {"r²SCAN+rVV10": -1.55, "HSE06-D3(BJ)": -1.42, "rev-vdW-DF2": -1.37, "RPBE": 0.22, "ωB97M-V": -1.41}, "agreement": "The slab's 4 methods with dispersion agree on the sign, and span 0.18 eV, or 12% of r²SCAN+rVV10's value. RPBE, without dispersion, has the opposite sign to r²SCAN+rVV10."}, {"quantity": "reaction energy, with further reactions", "definition": "The energy of the products apart less that of the reactants apart. It's negative where the step releases energy. The surface after was relaxed from this path's end, and may not be in its lowest form. It isn't that of the equation as written, since other bonds have changed too (in the surface after the step, H115–N121 formed).", "eV": {"r²SCAN+rVV10": -1.34, "HSE06-D3(BJ)": -1.26, "rev-vdW-DF2": -1.22, "RPBE": -0.27, "ωB97M-V": -1.31}, "agreement": "The slab's 4 methods with dispersion agree on the sign, and span 0.12 eV, or 9% of r²SCAN+rVV10's value. RPBE, without dispersion, has the same sign as r²SCAN+rVV10."}, {"quantity": "reaction energy to the lowest product found", "definition": "The same equation's energy, to the lowest product of a separate search over sites and conformers, which a learned potential proposed and DFT relaxed. No path to that product was calculated. This case's series take this value. Its route or site, before it relaxed: at an OH bonded to one Ge, with that group's own hydrogen. In it O112 is bonded to Ge111 and Hf119; Hf119 is bonded to N148, O112, N121, N139 and O104.", "eV": {"r²SCAN+rVV10": -1.51, "HSE06-D3(BJ)": -1.49, "rev-vdW-DF2": -1.29, "RPBE": -0.29, "ωB97M-V": -1.53}, "agreement": "The slab's 4 methods with dispersion agree on the sign, and span 0.24 eV, or 16% of r²SCAN+rVV10's value. RPBE, without dispersion, has the same sign as r²SCAN+rVV10."}, {"quantity": "reaction energy before anything leaves", "definition": "The energy of the path's end less that of the reactants apart.", "eV": {"r²SCAN+rVV10": -1.35, "HSE06-D3(BJ)": -1.18, "rev-vdW-DF2": -1.19, "RPBE": 0.46, "ωB97M-V": -1.24}, "agreement": "The slab's 4 methods with dispersion agree on the sign, and span 0.17 eV, or 13% of r²SCAN+rVV10's value. RPBE, without dispersion, has the opposite sign to r²SCAN+rVV10."}, {"quantity": "desorption energy of what leaves, with further reactions", "definition": "The energy of the products apart less that of the path's end. It includes the surface's relaxation afterwards, and no barrier to it was searched for. It isn't that of the equation as written, since other bonds have changed too (in the surface after the step, H115–N121 formed).", "eV": {"r²SCAN+rVV10": 0.01, "HSE06-D3(BJ)": -0.08, "rev-vdW-DF2": -0.02, "RPBE": -0.73, "ωB97M-V": -0.07}, "agreement": "The slab's 4 methods with dispersion lie on both sides of zero, and span 0.09 eV.", "zero_point_term_to_add_eV": {"r²SCAN+rVV10": -0.01}}], "rate_constants": {"about": "log₁₀ of rates in s⁻¹ over one saddle at one site, by harmonic transition-state theory. Each takes its method's energies, and r²SCAN+rVV10's quantum vibrations of the atoms that the zero-point terms cover, with those under 50 cm⁻¹ raised to that. The spread is that of the methods with dispersion. It isn't the whole error, since tunnelling, other paths, anharmonic motion and the other atoms' entropy are left out. None is given where a barrier is too low for the theory, or from a molecule that the method binds by under 3kT. They haven't been checked against measurements, and aren't rates of growth or etching.", "tables": [{"of": "From the adsorbed complex over the saddle. The molecule can desorb instead, so this doesn't rank gases by how readily they react.", "rates": [{"celsius": 100, "log10_per_second": {"r²SCAN+rVV10": 10.9, "HSE06-D3(BJ)": 10.1, "rev-vdW-DF2": 10.9, "RPBE": null, "ωB97M-V": 10.3}, "spread_in_decades": 0.8}, {"celsius": 200, "log10_per_second": {"r²SCAN+rVV10": 11.4, "HSE06-D3(BJ)": 10.8, "rev-vdW-DF2": 11.4, "RPBE": null, "ωB97M-V": 10.9}, "spread_in_decades": 0.6}, {"celsius": 300, "log10_per_second": {"r²SCAN+rVV10": 11.7, "HSE06-D3(BJ)": 11.2, "rev-vdW-DF2": 11.7, "RPBE": null, "ωB97M-V": 11.3}, "spread_in_decades": 0.5}, {"celsius": 400, "log10_per_second": {"r²SCAN+rVV10": 11.9, "HSE06-D3(BJ)": 11.5, "rev-vdW-DF2": 11.9, "RPBE": null, "ωB97M-V": 11.6}, "spread_in_decades": 0.4}]}]}, "notes": ["In the potential, 8 of the 44 paths that were found reached the product with no saddle."], "states": {"about": "All of these are r²SCAN+rVV10's, unless a key names another method. An atom's number is its place in the cell, and a bonded neighbour is any atom within about 1.3 times the sum of the covalent radii, which at a saddle can be a mere contact. Energies count from the surface before the step, with any arriving gas far away. An imaginary wavenumber is from DFT's curvature along a direction that the optimiser's model gave, so its size is a lower limit. Stiff vibrations are the harmonic ones above 1300 cm⁻¹, of the atoms around the reacting bonds alone. A slab's gap and edges are those of the whole thin slab at its k-points, surface states and underside included, so they aren't the material's own. Where a molecule has no bound empty level, its LUMO is a state of its box. The dipole is the whole cell's, and is positive where its positive end is on top.", "in_order": [{"state": "the surface before the step", "is": "a minimum", "lengths_Å": {"O112–H113": 0.98, "H116–O112": 2.67, "O114–H116": 0.98}, "stiff_vibrations_per_cm": [3411, 3545, 3649], "bonded_neighbours_Å": {"O112": "H113 0.98, Ge111 1.76", "H113": "O112 0.98", "O114": "H116 0.98, Ge111 1.75", "H116": "O114 0.98"}, "bader_charges_e": {"O112": -1.26, "H113": 0.63, "O114": -1.26, "H116": 0.63}, "gap_eV": {"r²SCAN+rVV10": 6.5, "HSE06-D3(BJ)": 7.58}, "band_edges_from_the_vacuum_eV": {"r²SCAN+rVV10": {"highest_filled": -8.07, "lowest_empty": -1.57}, "HSE06-D3(BJ)": {"highest_filled": -8.97, "lowest_empty": -1.38}}, "dipole_e_Å": 0.08}, {"state": "the arriving gas", "is": "a molecule of HfC₈H₂₄N₄", "lengths_Å": {"Hf119–N130": 2.04}, "bonded_neighbours_Å": {"Hf119": "N121 2.03, N139 2.03, N148 2.04, N130 2.04", "N130": "C129 1.44, C131 1.45, Hf119 2.04"}, "bader_charges_e": {"Hf119": 2.4, "N130": -1.27}, "homo_lumo_gap_eV": {"r²SCAN+rVV10": 4.44, "HSE06-D3(BJ)": 4.79}}, {"state": "the adsorbed complex", "is": "a minimum off the path, the lowest that was found with the gas whole, which may lie at another site", "energy_eV": -1.55, "lengths_Å": {"Hf119–N130": 2.11, "Hf119–O114": 2.39, "N139–H118": 1.54}, "bonded_neighbours_Å": {"O114": "H116 0.98, Ge111 1.79, Hf119 2.39", "H118": "O117 1.06", "Hf119": "N121 2.01, N148 2.04, N130 2.11, N139 2.13, O114 2.39", "N130": "C131 1.46, C129 1.46, Hf119 2.11", "N139": "C138 1.46, C140 1.46, Hf119 2.13"}, "bader_charges_e": {"O114": -1.3, "H118": 0.6, "Hf119": 2.45, "N130": -1.25, "N139": -1.24, "sum over the atoms from the gas": 0.21}, "gap_eV": {"r²SCAN+rVV10": 3.55, "HSE06-D3(BJ)": 4.38}, "dipole_e_Å": 0.3}, {"state": "the path's start", "is": "a minimum", "energy_eV": -1.48, "lengths_Å": {"H113–N130": 1.76, "Hf119–O114": 2.33, "O112–H113": 1.01, "H116–O112": 3.36, "Hf119–N130": 2.1, "O114–H116": 0.99}}, {"state": "the saddle", "is": "a saddle", "energy_eV": -1.29, "lengths_Å": {"H113–N130": 1.3, "Hf119–O114": 2.27, "O112–H113": 1.21, "H116–O112": 3.38, "Hf119–N130": 2.19, "O114–H116": 0.99}, "angles_deg": {"O112–H113–N130": 174, "Hf119–N130–H113": 111, "N130–Hf119–O114": 82, "H116–O114–Hf119": 111}, "imaginary_wavenumber_per_cm": 648, "bonded_neighbours_Å": {"O112": "H113 1.21, Ge111 1.70", "H113": "O112 1.21, N130 1.30", "O114": "H116 0.99, Ge111 1.81, Hf119 2.27", "H116": "O114 0.99", "Hf119": "N148 2.05, N139 2.06, N121 2.09, N130 2.19, O114 2.27", "N130": "H113 1.30, C129 1.47, C131 1.47, Hf119 2.19"}, "bader_charges_e": {"O112": -1.23, "H113": 0.56, "O114": -1.32, "H116": 0.65, "Hf119": 2.48, "N130": -1.23}, "gap_eV": {"r²SCAN+rVV10": 4.0, "HSE06-D3(BJ)": 4.8}, "dipole_e_Å": 0.72}, {"state": "the path's end", "is": "a minimum", "energy_eV": -1.35, "lengths_Å": {"H113–N130": 1.09, "Hf119–O114": 2.22, "O112–H113": 1.55, "H116–O112": 3.41, "Hf119–N130": 2.26, "O114–H116": 0.99}, "bonded_neighbours_Å": {"O112": "Ge111 1.67", "H113": "N130 1.09", "O114": "H116 0.99, Ge111 1.84, Hf119 2.22", "H116": "O114 0.99", "Hf119": "N139 2.05, N148 2.05, N121 2.07, N130 2.26, O114 2.22", "N130": "H113 1.09, C129 1.47, C131 1.48, Hf119 2.26"}, "bader_charges_e": {"O112": -1.23, "H113": 0.51, "O114": -1.32, "H116": 0.65, "Hf119": 2.48, "N130": -1.21}, "gap_eV": {"r²SCAN+rVV10": 4.24, "HSE06-D3(BJ)": 4.97}, "dipole_e_Å": 0.92}, {"state": "the surface after the step", "is": "a minimum", "lengths_Å": {"Hf119–O114": 2.24, "H116–O112": 3.36, "O114–H116": 0.99}, "stiff_vibrations_per_cm": [1365, 1566, 2460, 3185], "bonded_neighbours_Å": {"O112": "Ge111 1.73, Hf119 2.04", "O114": "H116 0.99, Ge111 1.82, Hf119 2.24", "H116": "O114 0.99", "Hf119": "N148 2.00, N139 2.03, N121 2.26, O112 2.04, O114 2.24"}, "bader_charges_e": {"O112": -1.26, "O114": -1.33, "H116": 0.66, "Hf119": 2.52}, "gap_eV": {"r²SCAN+rVV10": 4.3, "HSE06-D3(BJ)": 5.1}, "band_edges_from_the_vacuum_eV": {"r²SCAN+rVV10": {"highest_filled": -5.35, "lowest_empty": -1.06}, "HSE06-D3(BJ)": {"highest_filled": -5.99, "lowest_empty": -0.9}}, "dipole_e_Å": 1.06, "other_bonds_since_the_reactants": "O112–Hf119 and H115–N121 formed, and O100–H115 parted"}, {"state": "the leaving gas", "is": "a molecule of C₂H₇N", "lengths_Å": {"H113–N130": 1.01}, "bonded_neighbours_Å": {"H113": "N130 1.01", "N130": "H113 1.01, C129 1.45, C131 1.45"}, "bader_charges_e": {"H113": 0.34, "N130": -1.03}, "homo_lumo_gap_eV": {"r²SCAN+rVV10": 5.15, "HSE06-D3(BJ)": 5.61}}]}, "structures": {"about": "Positions in Å of the reacting groups and the atoms that hold them, with the vacuum along +z. The slab is periodic in its plane, so two bonded atoms may be printed a cell apart. The minima and saddles are r²SCAN+rVV10's.", "the path's start": "Ge111 0.37 11.18 15.29; O112 1.33 11.06 16.72; H113 0.80 11.60 17.39; O114 -0.40 12.81 15.30; H116 0.07 13.39 14.65; Hf119 -1.15 14.07 17.11; C120 -4.03 15.00 16.26; N121 -2.99 13.99 16.07; C122 -3.60 12.69 15.76; H123 -4.61 15.13 15.33; H124 -4.74 14.72 17.05; H125 -3.59 15.97 16.52; H126 -4.23 12.33 16.59; H127 -2.84 11.95 15.55; H128 -4.25 12.77 14.88; C129 0.18 12.75 19.52; N130 -0.49 12.44 18.26; C131 -1.37 11.29 18.42; H132 0.84 11.93 19.83; H133 0.80 13.64 19.42; H134 -0.54 12.93 20.33; H135 -1.90 11.07 17.49; H136 -2.11 11.44 19.21; H137 -0.80 10.38 18.67; C138 -0.12 16.89 16.20; N139 0.24 15.52 16.55; C140 1.58 15.43 17.13; H141 -1.16 16.96 15.90; H142 0.49 17.27 15.37; H143 0.03 17.57 17.05; H144 1.84 14.39 17.35; H145 2.34 15.80 16.43; H146 1.66 16.01 18.06; C147 -2.98 14.54 19.38; N148 -1.85 15.13 18.70; C149 -1.36 16.29 19.41; H150 -3.35 13.66 18.85; H151 -2.73 14.23 20.41; H152 -3.83 15.25 19.45; H153 -0.47 16.69 18.94; H154 -2.11 17.09 19.45; H155 -1.10 16.04 20.46", "the saddle": "Ge111 0.53 11.18 15.36; O112 1.39 11.08 16.81; H113 0.65 11.71 17.54; O114 -0.29 12.80 15.36; H116 0.13 13.39 14.69; Hf119 -1.09 14.00 17.11; C120 -3.99 14.88 16.31; N121 -2.94 13.88 16.14; C122 -3.51 12.59 15.74; H123 -4.51 15.06 15.35; H124 -4.75 14.55 17.03; H125 -3.58 15.83 16.66; H126 -4.16 12.18 16.53; H127 -2.73 11.86 15.51; H128 -4.14 12.70 14.85; C129 0.39 12.69 19.51; N130 -0.25 12.33 18.24; C131 -1.27 11.30 18.47; H132 0.94 11.84 19.92; H133 1.11 13.50 19.35; H134 -0.34 13.03 20.24; H135 -1.75 11.01 17.53; H136 -2.04 11.65 19.17; H137 -0.81 10.40 18.89; C138 -0.19 16.94 16.35; N139 0.17 15.55 16.59; C140 1.54 15.41 17.10; H141 -1.24 17.02 16.07; H142 0.40 17.38 15.54; H143 -0.03 17.56 17.24; H144 1.79 14.35 17.24; H145 2.27 15.81 16.39; H146 1.67 15.93 18.05; C147 -3.04 14.41 19.43; N148 -1.84 14.90 18.79; C149 -1.24 15.94 19.59; H150 -3.51 13.62 18.84; H151 -2.84 14.00 20.43; H152 -3.79 15.21 19.56; H153 -0.31 16.30 19.14; H154 -1.91 16.81 19.70; H155 -1.00 15.59 20.61", "the path's end": "Ge111 0.64 11.11 15.40; O112 1.54 10.95 16.81; H113 0.59 11.75 17.73; O114 -0.19 12.75 15.45; H116 0.21 13.32 14.75; Hf119 -1.08 13.95 17.10; C120 -3.98 14.78 16.31; N121 -2.91 13.80 16.15; C122 -3.45 12.51 15.72; H123 -4.48 14.97 15.36; H124 -4.74 14.43 17.02; H125 -3.58 15.73 16.69; H126 -4.11 12.08 16.48; H127 -2.65 11.79 15.50; H128 -4.06 12.62 14.81; C129 0.41 12.63 19.59; N130 -0.19 12.25 18.30; C131 -1.24 11.23 18.50; H132 0.91 11.77 20.04; H133 1.15 13.42 19.44; H134 -0.36 13.01 20.27; H135 -1.63 10.90 17.54; H136 -2.05 11.62 19.12; H137 -0.81 10.35 19.00; C138 -0.25 16.94 16.41; N139 0.10 15.55 16.62; C140 1.47 15.38 17.11; H141 -1.30 17.04 16.13; H142 0.35 17.40 15.61; H143 -0.08 17.54 17.32; H144 1.71 14.31 17.24; H145 2.21 15.76 16.39; H146 1.63 15.90 18.07; C147 -3.06 14.26 19.45; N148 -1.85 14.76 18.82; C149 -1.24 15.78 19.65; H150 -3.54 13.50 18.83; H151 -2.85 13.81 20.43; H152 -3.79 15.07 19.61; H153 -0.32 16.14 19.20; H154 -1.91 16.63 19.79; H155 -1.00 15.39 20.65"}, "notes_on_the_results": {"doubts": ["What leaves is still bonded at the path's end (Hf119–N130), yet its leaving costs little or nothing. The surface's rearrangement afterwards probably hides that cost, so the desorption energy and the largest rise may be far too low.", "By the surface after the step, H115–N121 formed, and O100–H115 parted too. The equation doesn't show that, and the energies include it.", "Another proposed path, which might be lower, came to nothing in DFT. It reacted in another way first.", "One of the potential's lowest adsorbed complexes reacted as DFT relaxed it, by this step or another, so there may be a way with no barrier, or a deeper well before the saddle."]}, "run_times": ["search for the lowest product with the learned potential PET-MAD and D3(BJ), 5 runs (117 to 155 atoms): 375 to 823 s each on 16 vCPUs (AMD EPYC).", "first guesses at the step's saddles with the learned potential PET-MAD and D3(BJ), 5 runs (117 to 155 atoms): 336 to 638 s each on 16 vCPUs (AMD EPYC, Intel Xeon).", "relaxations with a learned potential, and not DFT, 6 runs (115 to 155 atoms): 14 to 99 s each on one shared H100.", "checks of the proposed structures with the learned potential PET-MAD and D3(BJ), 6 runs (117 to 155 atoms): 23 to 549 s each on 8 vCPUs (AMD EPYC, Intel Xeon).", "r²SCAN+rVV10 relaxation in our DFT code, with the learned potential PET-MAD choosing the steps, 31 runs (112 to 155 atoms): 25 to 863 s each on 16 vCPUs (AMD EPYC, Intel Xeon, Intel Xeon 6975P-C).", "r²SCAN+rVV10 single point in our DFT code, with a search for lower electronic states, 34 runs (112 to 155 atoms): 40 to 767 s each on 16 vCPUs (AMD EPYC, AMD EPYC 9755, Intel Xeon, Intel Xeon 6975P-C).", "r²SCAN+rVV10 relaxation of a molecule in our DFT code, with the learned potential PET-MAD choosing the steps, 4 runs (3 to 10 atoms): 12 to 178 s each on 8 vCPUs (AMD EPYC, Intel Xeon).", "r²SCAN+rVV10 single point of a molecule in our DFT code, with a search for lower electronic states, 4 runs (3 to 10 atoms): 15 to 27 s each on 8 vCPUs (AMD EPYC).", "search for the step's paths with the learned potential PET-MAD and D3(BJ) (155 atoms): 4,944 s on 16 vCPUs (AMD EPYC).", "searches for saddles and their ends with a learned potential, and not DFT, 3 runs (155 atoms): 41 to 382 s each on one shared H100.", "turning groups about their bonds, with no energies: 3 s on 4 vCPUs (Intel Xeon).", "r²SCAN+rVV10 relaxation of a molecule in our DFT code, with the learned potential PET-MAD choosing the steps (37 atoms): 97 s on 16 vCPUs (AMD EPYC).", "r²SCAN+rVV10 single point of a molecule in our DFT code, with a search for lower electronic states (37 atoms): 53 s on 16 vCPUs (AMD EPYC).", "r²SCAN+rVV10 search for saddles and their ends in our DFT code, with the learned potential PET-MAD choosing the steps (155 atoms): 5,986 s on 16 vCPUs (AMD EPYC).", "rev-vdW-DF2 single point in our DFT code, with a search for lower electronic states, 2 runs (118 to 145 atoms): 78 to 158 s each on 16 vCPUs (AMD EPYC 9755, Intel Xeon Platinum 8488C).", "RPBE single point in our DFT code, with a search for lower electronic states, 2 runs (118 to 145 atoms): 68 to 69 s each on 16 vCPUs (AMD EPYC, AMD EPYC 9755).", "HSE06-D3(BJ) single point in our DFT code, with a search for lower electronic states, 2 runs (118 to 145 atoms): 360 to 489 s each on 16 vCPUs (AMD EPYC, AMD EPYC 9755).", "ωB97M-V single point in our DFT code, with a search for lower electronic states, 2 runs (118 to 145 atoms): 934 to 1,666 s each on 16 vCPUs (Intel Xeon 6975P-C, Intel Xeon Platinum 8488C).", "rev-vdW-DF2 single point of a molecule in our DFT code, with a search for lower electronic states (37 atoms): 39 s on 16 vCPUs (AMD EPYC).", "RPBE single point of a molecule in our DFT code, with a search for lower electronic states (37 atoms): 22 s on 16 vCPUs (AMD EPYC).", "HSE06-D3(BJ) single point of a molecule in our DFT code, with a search for lower electronic states (37 atoms): 14 s on one H200.", "ωB97M-V single point of a molecule in our DFT code, with a search for lower electronic states (37 atoms): 29 s on one H200.", "rev-vdW-DF2 single point of a molecule in our DFT code, with a search for lower electronic states (10 atoms): 16 s on 8 vCPUs (AMD EPYC).", "RPBE single point of a molecule in our DFT code, with a search for lower electronic states (10 atoms): 7 s on 8 vCPUs (AMD EPYC).", "HSE06-D3(BJ) single point of a molecule in our DFT code, with a search for lower electronic states (10 atoms): 19 s on 8 vCPUs (AMD EPYC).", "ωB97M-V single point of a molecule in our DFT code, with a search for lower electronic states (10 atoms): 49 s on 8 vCPUs (AMD EPYC).", "rev-vdW-DF2 single points on 4 structures in our DFT code, with a search for lower electronic states (155 atoms): 236 s on 16 vCPUs (AMD EPYC).", "RPBE single points on 4 structures in our DFT code, with a search for lower electronic states (155 atoms): 459 s on 16 vCPUs (AMD EPYC 9755).", "HSE06-D3(BJ) single points on 4 structures in our DFT code, with a search for lower electronic states (155 atoms): 2,384 s on 16 vCPUs (Intel Xeon Platinum 8488C).", "ωB97M-V single points on 4 structures in our DFT code, with a search for lower electronic states (155 atoms): 6,604 s on 16 vCPUs (AMD EPYC 9755).", "r²SCAN+rVV10 force constants by finite differences in our DFT code, 6 runs (37 to 155 atoms): 751 to 2,671 s each on 16 vCPUs (AMD EPYC, Intel Xeon).", "r²SCAN+rVV10 force constants by finite differences in our DFT code (10 atoms): 170 s on 8 vCPUs (AMD EPYC)."]}